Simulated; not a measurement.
{"material": "amorphous Hf₀.₇Ta₀.₃O₂.₁₅ on GaN", "family": "amorphous insulators on GaN and silicon carbide", "design": {"channel": "GaN", "host": "Hf", "guest": "Ta", "share": 0.3, "nitrogen": 0}, "what": "band alignment of amorphous Hf₀.₇Ta₀.₃O₂.₁₅ on GaN(0001)", "method": "The line-up is the mean of 10 stacks in r²SCAN, and the insulator's edges are the median of 6 vibrating cells in dielectric-dependent PBE0. All were quenched with the learned potential PET-MAD. The channel's edges are HSE06's, with spin–orbit coupling. The code is our DFT code, but for the channel's lattice and spin–orbit shift and the permittivity, which are VASP's. The interfaces are abrupt, with no interlayer. A stack has a gap if r²SCAN gives it over 0.3 eV at its one k-point. The others are averaged in, and the barriers are unsound if they are the majority. The optical permittivity is from r²SCAN in VASP.", "check_against_measurements": {"summary": "Barriers for holes were compared with 18 photoemission values from three groups, mostly of simple oxides on GaN. A change of insulator within one group's values was 0.63 eV off, against 1.03 eV for predicting no change, but among the metal oxides alone it was hardly better than predicting no change. Barriers for electrons failed the same check (1.6 eV off, no better than no change), and oxynitrides, the interface's own dipole and the other properties are unchecked.", "properties": {"barrier for holes": {"bar": "missed, with an error in a change of 0.63 eV, where 0.5 was allowed and predicting no change gives 1.03", "least_change_taken_as_resolved": "0.65 eV"}}, "failed": {"barrier for electrons": "an error in a change of 1.63 eV, against a bar of 0.50 and 1.60 for predicting no change"}}, "known_limit": "Against 12 measured cases on GaN and SiC, ten of this method's conduction edges were within about 0.8 eV, as often high as low. MgO's was about 3 eV too low, and that of an oxide of Al and Ti 1.5 eV too high. So a change in the barrier for electrons between insulators was no better than predicting none.", "caveats": ["By our own rule, a cell is partly crystallised if its cations' strongest Bragg peak is over half a perfect crystal's. Glassy ones have 0.15 to 0.4 of it, and some lie between.", "The hybrid's gaps of these glasses can miss those of real films by about 2 eV either way. Silica's is 9.9 eV against a measured 8.9 (Afanas'ev and Stesmans, 2000), and MgO's barriers on GaN are 2.3 eV for holes and 0.1 for electrons, against a measured 1.2 and 2.8 (Supardan and colleagues, 2019)."], "against_photoemission": "This very pair wasn't compared. In the check's HfO₂ on GaN, the barrier for holes is 0.31 eV above the median of 2 series of measurements (whose values span 1.3 eV). This design may miss by another amount.", "percent_of_stacks_with_a_gap": 100.0, "channel_gap_ev": 3.154, "values": {"electron_barrier_ev": 1.465, "hole_barrier_ev": 1.136, "insulator_gap_ev": 5.755, "density_g_cm3": 8.324, "optical_permittivity": 4.123}, "standard_errors_of_sampling": {"electron_barrier_ev": 0.119, "hole_barrier_ev": 0.101, "insulator_gap_ev": 0.126, "density_g_cm3": 0.115, "optical_permittivity": 0.044}, "partly_crystallised_but_counted_with_the_rest": {"stacks": "0 of 10", "cells_of_the_glass": "0 of 6"}, "definitions": "The barrier for holes is the channel's valence edge less the insulator's, and that for electrons is the insulator's conduction edge less the channel's. By our own rule, the glass's valence edge passes over one filled level for every 20 anions, which in oxides usually puts it 0.2 to 0.7 eV under the highest, and with nitrogen can put it further. Its conduction edge passes over up to as many empty levels that are spread over fewer than ten atoms.", "run_times": ["r²SCAN and HSE06 on the channel's crystal in our DFT code (4 atoms): 11 s on 16 vCPUs (Intel Xeon).", "melt, quench and vibrations of the glass with PET-MAD, 6 runs (104 atoms): 1,465 to 3,469 s each on 4 vCPUs (AMD EPYC, Intel Xeon).", "r²SCAN relaxation of the glass in our DFT code, 6 runs (104 atoms): 164 to 480 s each on 16 vCPUs (AMD EPYC).", "levels of the glass in our DFT code, once with HSE06 and twice with dielectric-dependent PBE0, 6 runs (104 atoms): 425 to 805 s each on 16 vCPUs (AMD EPYC, Intel Xeon).", "melt and quench of the insulator on the channel with PET-MAD, 10 runs (281 atoms): 638 to 2,534 s each on 16 vCPUs (AMD EPYC, Intel Xeon).", "r²SCAN relaxation of the stack in our DFT code, 10 runs (371 atoms): 444 to 1,851 s each on 16 vCPUs (AMD EPYC, Intel Xeon)."]}